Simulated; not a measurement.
{"formula": "SbTe2", "space_group": "Cmce", "property": "one free layer's structure and bands, and the energy to peel it off the crystal", "method": {"name": "r²SCAN+rVV10", "program": "dft", "known_error": "In our tests its exfoliation energies lay within the wide scatter of measurements for three crystals and 35% under the one measurement for a fourth, and of gapless layers only graphene has been compared, whose work function it put 0.3 eV too low."}, "notes": ["Energies are for each Å² that the layer has in the crystal.", "The layer's values leave out spin–orbit coupling.", "The shortest contact between the crystal's layers is Te–Te.", "The layer was relaxed with about 14 Å of vacuum between its images, keeping its symmetry, and wasn't tested for distortions or unstable vibrations. Its cell is converged to about 0.3% by its stress, with any steps made between relaxations in fixed cells.", "The space group and the ground state are the bulk crystal's, as are the sizes of the errors in the later notes, though their warnings about the method hold for the layer too."], "values": {"exfoliation_energy_meV_per_Å2": 20.3, "exfoliation_energy_meV_per_atom": 105, "exfoliation_energy_without_relaxing_the_layer_meV_per_Å2": 30.4, "layer_band_gap_eV": 0.0, "layer_states_at_fermi_level_per_eV_per_atom": 0.63, "layer_work_function_eV": 5.19, "layer_magnetic_order": "none", "layer_thickness_between_outermost_nuclei_Å": 3.64, "layer_strain_when_freed_percent": {"least": -9.1, "greatest": 2.5}, "layer_spacing_in_the_crystal_Å": 6.1, "shortest_contact_between_layers_Å": 3.37}, "structure": {"free_layer": {"layer_group_in_its_standard_setting": "p-3m1", "cell": {"a": 4.081, "b": 4.081, "gamma": 120.0}, "columns": ["element", "x", "y", "height_Å"], "atoms": [["Sb", 0.0, 0.0, 0.0], ["Te", 0.3333, 0.6667, -1.822], ["Te", 0.6667, 0.3333, 1.822]], "relaxed_in": "r²SCAN+rVV10"}, "bulk_crystal": {"cell": {"a": 4.493, "b": 6.891, "c": 12.194}, "sites": [["Sb", "4a", 0, 0, 0], ["Te", "8f", 0, 0.1434, 0.3529]], "relaxed_in": "r²SCAN+rVV10", "starting_structure": "a calculated one from the Alexandria database"}}, "ground_state": {"method": "r²SCAN+rVV10", "program": "dft", "energy_above_hull_meV_per_atom": 68, "magnetic_order": "none"}, "run_times": {"this_property": ["r²SCAN+rVV10 single point, 6 runs (6 atoms, 1,176 k-points): 11 to 31 s each on 16 vCPUs (AMD EPYC), summing to 2.1 min.", "r²SCAN+rVV10 single point, 2 runs (3 atoms, 196 k-points, cell with vacuum): 9 to 13 s each on 4 vCPUs (AMD EPYC).", "r²SCAN+rVV10 relaxation in a fixed cell, 8 runs (3 atoms, 196 k-points, cell with vacuum): from 5 s to 9 s (both of those: 4 steps) on 16 vCPUs (AMD EPYC), summing to 60 s.", "r²SCAN+rVV10 single point with band energies (3 atoms, 196 k-points, bands at 115 k-points, cell with vacuum): 17 s on 4 vCPUs (AMD EPYC).", "Together these used 52 vCPU-minutes."]}}